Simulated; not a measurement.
{"formula": "Ag5PSe4Br2", "space_group": "Amm2", "property": "effective masses", "method": {"name": "r²SCAN+rVV10 without spin–orbit coupling or phonons, as the bare bands' conductivity masses, averaged over each edge's carriers at 300 K", "program": "The DFT code and BoltzTraP2 26.3.1", "known_error": "In our tests against HSE06 with spin–orbit coupling, r²SCAN's mean masses were 8% off for the electrons of 12 semiconductors and 13% off for the holes of nine, which were mostly too light."}, "notes": ["A carrier's mass is the harmonic mean over directions.", "The distance to the next band is the least at one k-point, among the states within 0.1 eV of the edge.", "Coordinates of k are in the reciprocal axes of the conventional cell.", "The remaining notes are on the crystal's structure and ground state.", "r²SCAN+rVV10 puts Cu's and Ag's filled d levels too high, so such a compound's gap is typically 0.6 to 1.1 eV too narrow, and can close."], "values": {"electron_mass_mₑ": 0.2, "electron_masses_by_direction_mₑ": {"along b": 0.16, "along c": 0.23, "along a": 0.24}, "electron_density_of_states_mass_mₑ": 0.19, "effective_density_of_conduction_states_at_300_K_per_cm3": 2.1e+18, "conduction_bottom_at": "Γ", "distance_to_the_next_conduction_band_eV": 1.28, "hole_mass_mₑ": 1.2, "hole_masses_by_direction_mₑ": {"along b": 0.66, "along c": 1.6, "along a": 3.2}, "hole_density_of_states_mass_mₑ": 4.2, "effective_density_of_valence_states_at_300_K_per_cm3": 2.1e+20, "valence_top_at": "near k = (0, 1, 0.17)", "distance_to_the_next_valence_band_eV": 0.08}, "structure": {"cell": {"a": 7.753, "b": 11.756, "c": 6.317}, "sites": [["Ag", "2a", 0, 0, 0], ["Ag", "8f", 0.279, 0.1998, 0.4494], ["P", "2b", 0.5, 0, 0.0541], ["Se", "4c", 0.265, 0, 0.2573], ["Se", "4e", 0.5, 0.1484, 0.8301], ["Br", "4d", 0, 0.1687, 0.7036]], "relaxed_in": "r²SCAN+rVV10", "starting_structure": "a calculated one, made by putting other elements into a structure from the Materials Project or the Crystallography Open Database and relaxing it with the learned potential PET-OMat"}, "ground_state": {"method": "r²SCAN+rVV10", "program": "dft", "energy_above_hull_meV_per_atom": 0, "magnetic_order": "none"}, "run_times": {"this_property": ["r²SCAN+rVV10 single point with band energies, 6 runs (12 atoms, 36 k-points): from 10 s (bands at 51 k-points) to 63 s (bands at 320 k-points) on 16 vCPUs (Intel Xeon), summing to 3.0 min.", "r²SCAN+rVV10 single point with band energies (12 atoms, 36 k-points, bands at 1 k-point): 14 s on 4 vCPUs (Intel Xeon).", "BoltzTraP2, band interpolation and Boltzmann transport (12 atoms, 5 bands, 617 irreducible k-points): 18 s on 4 vCPUs (AMD EPYC).", "Together these used 50 vCPU-minutes."]}}